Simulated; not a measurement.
{"formula": "Mg2NiPt", "space_group": "I4/mmm", "property": "electric field gradients and quadrupole couplings", "method": {"name": "r²SCAN", "program": "our DFT code", "known_error": "These runs use's own PAW data, which differ from the ground state's."}, "notes": ["The gradients are for atoms at rest. Vzz is the tensor's principal value of largest size. A coupling is the size of eQVzz/h, for the isotope's tabulated quadrupole moment Q (Stone, IAEA, INDC(NDS)-0833, 2021).", "Spin–orbit coupling is left out, which can move the gradients at and beside Pt. In our tests it moved some heavy elements' by next to nothing, and Bi's in Bi₂Se₃ by over half.", "We haven't compared a gradient at Pt with measurement, so the known error doesn't cover it."], "caution": "Some of these results are doubtful; see the notes after them.", "values": {"sites": {"Mg": {"Vzz_1e21_V_per_m2": -0.46, "asymmetry": 0.0, "isotope": "25Mg", "quadrupole_coupling_size_MHz": 2.2, "highest_NQR_line_MHz": 0.659}, "Ni": {"Vzz_1e21_V_per_m2": 0.84, "asymmetry": 0.0, "isotope": "61Ni", "quadrupole_coupling_size_MHz": 3.27, "highest_NQR_line_MHz": 1.64}, "Pt": {"Vzz_1e21_V_per_m2": 11.7, "asymmetry": 0.0, "Vzz_axis": "along c"}}}, "structure": {"cell": {"a": 4.177, "c": 6.701}, "sites": [["Mg", "4d", 0, 0.5, 0.25], ["Ni", "2a", 0, 0, 0], ["Pt", "2b", 0, 0, 0.5]], "relaxed_in": "r²SCAN", "starting_structure": "a calculated one from the Alexandria database"}, "ground_state": {"method": "r²SCAN", "program": "our DFT code", "energy_above_hull_meV_per_atom": 43, "magnetic_order": "none"}, "notes_on_the_results": {"notes": ["By Löwdin's projections in our DFT code, Pt's d orbitals hold 9.45 electrons, and dxy + dx²−y² − (dxz + dyz)/2 − dz² is −0.03, with z along the axis of Vzz. These counts move charge from anions to cations, so they compare only between sites with like neighbours, and to about 0.03 electron. A positive imbalance makes Vzz more positive, but uneven p orbitals, which aren't counted, often outweigh it.", "The gradient at Pt is what is left of large parts that cancel.", "The gradient at Ni is less sure than the known error says. In our repeats of gradients over 0.3 × 10²¹ V/m² that passed our other checks, our DFT code's and VASP's sizes differed by over a quarter at 17 of 48 sites of Ni, against 4% of the sites of most other elements.", "At Mg and Ni, a coarser mesh of k-points may change the gradient by up to a quarter, or by 0.04 × 10²¹ V/m² where it is small."]}, "run_times": {"this_property": ["Our DFT code, r²SCAN single point with electric field gradients (4 atoms, 18,000 k-points): 48 s on 4 vCPUs (Intel Xeon).", "Our DFT code, r²SCAN single point with electric field gradients on a coarser k-mesh as a check (4 atoms, 6,912 k-points): 50 s on 4 vCPUs (Intel Xeon).", "Our DFT code, r²SCAN single point (4 atoms, 3,888 k-points): 17 s on 4 vCPUs (AMD EPYC).", "Together these used 7.7 vCPU-minutes."]}}